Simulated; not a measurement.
{"formula": "K2Ag4Se3", "space_group": "C2/m", "property": "effective masses", "method": {"name": "r²SCAN without spin–orbit coupling or phonons, as the bare bands' conductivity masses, averaged over each edge's carriers at 300 K", "program": "The DFT code and BoltzTraP2 26.3.1"}, "notes": ["A carrier's mass is the harmonic mean over directions.", "The distance to the next band is the least at one k-point, among the states within 0.1 eV of the edge.", "The remaining notes are on the crystal's structure and ground state.", "r²SCAN puts Cu's and Ag's filled d levels too high, so such a compound's gap is typically 0.6 to 1.1 eV too narrow, and can close."], "caution": "Some of these results are doubtful; see the notes after them.", "values": {"electron_mass_mₑ": 0.23, "electron_masses_by_direction_mₑ": {"along b": 0.16, "at 9° from [10−1]": 0.27, "at 15° from [101]": 0.35}, "electron_density_of_states_mass_mₑ": 0.22, "effective_density_of_conduction_states_at_300_K_per_cm3": 2.5e+18, "conduction_bottom_at": "Γ", "distance_to_the_next_conduction_band_eV": 1.06, "hole_mass_mₑ": 0.35, "hole_masses_by_direction_mₑ": {"along b": 0.13, "at 2° from c": 1.3, "at 2° from the normal to the bc plane": 3.5}, "hole_density_of_states_mass_mₑ": 0.73, "effective_density_of_valence_states_at_300_K_per_cm3": 1.6e+19, "valence_top_at": "Γ", "distance_to_the_next_valence_band_eV": 0.23}, "structure": {"cell": {"a": 18.041, "b": 4.433, "c": 11.891, "beta": 108.21}, "sites": [["K", "4i", 0.1641, 0, 0.3384], ["K", "4i", 0.3142, 0, 0.1577], ["Ag", "4i", 0.084, 0, 0.5799], ["Ag", "4i", 0.0879, 0, 0.0167], ["Ag", "4i", 0.4812, 0, 0.8709], ["Ag", "4i", 0.4908, 0, 0.6223], ["Se", "4i", 0.0338, 0, 0.7769], ["Se", "4i", 0.3372, 0, 0.8839], ["Se", "4i", 0.3537, 0, 0.4592]], "relaxed_in": "r²SCAN", "starting_structure": "a measured one from the Crystallography Open Database"}, "ground_state": {"method": "r²SCAN", "program": "dft", "energy_above_hull_meV_per_atom": 0, "magnetic_order": "none"}, "notes_on_the_results": {"notes": ["The gap of these bands, 0.23 eV, is well under HSE06's with spin–orbit coupling, 0.62, so a light band's mass is probably too light."], "on_the_method": {"known_error": "These bands' gap is far from HSE06's, which our tests don't cover, and a light band's mass can then be off by a factor of two or more."}}, "run_times": {"this_property": ["r²SCAN single point with band energies, 6 runs (18 atoms, 60 k-points): from 14 s (bands at 36 k-points) to 52 s (bands at 320 k-points) on 16 vCPUs (AMD EPYC), summing to 3.2 min.", "BoltzTraP2, band interpolation and Boltzmann transport (18 atoms, 4 bands, 613 irreducible k-points): 23 s on 4 vCPUs (AMD EPYC).", "Together these used 53 vCPU-minutes."]}}